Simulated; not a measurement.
{"formula": "Tl3Sc3PaSe8", "space_group": "R-3m", "property": "effective masses", "method": {"name": "r²SCAN+rVV10 without spin–orbit coupling or phonons, as the bare bands' conductivity masses, averaged over each edge's carriers at 300 K", "program": "The DFT code and BoltzTraP2 26.3.1", "known_error": "We have no test on magnets or on bands as narrow as its holes', whose masses depend strongly on the functional, and whose real carriers often hop as small polarons."}, "notes": ["A carrier's mass is the harmonic mean over directions.", "The distance to the next band is the least at one k-point, among the states within 0.1 eV of the edge.", "The masses are averaged over magnetic domains.", "The moments are held in their order, which a real crystal may have lost at 300 K. Another order, even of nearly the same energy, can halve or double a heavy mass.", "Values are capped at 50 mₑ. A heavier mass is only rough, and the interpolation's noise can make it far too light.", "In reality an actinide's 5f bands are much changed by spin–orbit coupling and by correlation, which are left out, so the figures for any edge that is made of them are only a rough guide.", "The remaining notes are on the crystal's structure and ground state.", "Few compounds of Pa have been made, so a missing competing phase is likelier than usual.", "A partly filled 5f shell has several states in r²SCAN, and a calculation can end in one that is up to 0.1 eV per atom above the lowest, with another gap and another ranking of the magnetic orders.", "r²SCAN puts the filled 5f levels of protactinium too high and the empty ones too low, so the real gap may be much wider than r²SCAN's.", "The ground state's band edges weren't searched for again with spin–orbit coupling, so its gap with that may be too wide. The ground state's two gaps alone don't show whether spin–orbit coupling has inverted the bands.", "With spin–orbit coupling a gap in r²SCAN+rVV10 is usually too narrow, unless the bands are inverted, so it needn't be nearer the real one than the gap without.", "r²SCAN+rVV10 can choose the wrong magnetic order, or give one to a crystal that really has none."], "caution": "Some of these results are doubtful; see the notes after them.", "values": {"electron_mass_mₑ": 2.9, "electron_masses_by_direction_mₑ": {"in the ab plane": 2.5, "along c": 3.9}, "electron_density_of_states_mass_mₑ": 4.0, "effective_density_of_conduction_states_at_300_K_per_cm3": 2e+20, "distance_to_the_next_conduction_band_of_its_spin_eV": 0.0, "hole_mass_mₑ": 45, "hole_masses_by_direction_mₑ": {"in the ab plane": 43, "along c": "over 50"}, "hole_density_of_states_mass_mₑ": 13, "effective_density_of_valence_states_at_300_K_per_cm3": 1.1e+21, "distance_to_the_next_valence_band_of_its_spin_eV": 0.65}, "structure": {"cell": {"a": 7.941, "c": 23.009}, "sites": [["Tl", "9d", 0.5, 0, 0.5], ["Sc", "9e", 0.5, 0, 0], ["Pa", "3a", 0, 0, 0], ["Se", "6c", 0, 0, 0.2686], ["Se", "18h", 0.1595, 0.8405, 0.5994]], "relaxed_in": "r²SCAN+rVV10", "starting_structure": "a calculated one from the Alexandria database"}, "ground_state": {"method": "r²SCAN+rVV10", "program": "dft", "energy_above_hull_meV_per_atom": 21, "magnetic_order": "antiferromagnetic"}, "notes_on_the_results": {"notes": ["Holes: 42.8 mₑ in the ab plane and 50 along c, with a harmonic mean of 45.0. Their density-of-states mass, with all bands and valleys, is 12.6 mₑ. At the edge's own wavevector, the next band of its spin lies 1.51 eV lower. Among the states within 0.1 eV of the edge, that vertical distance falls to about 0.65 eV.", "The gap of these bands, 0.48 eV, is well under HSE06's, 1.40, so their edges may be other states than the real ones, or have other shapes.", "The magnetic cell is twice as large as the crystal's primitive cell. That folds the bands, so the next band can be the same one, brought from another wavevector.", "The remaining notes are on the crystal's structure and ground state.", "The ground state's moments on protactinium are the spins alone, without the orbital moments that spin–orbit coupling brings. The real moments on protactinium, and their order, may be quite different, or they may vanish.", "The spins lie 7.9 Å or more apart and hardly couple, so they would be paramagnetic at all but the lowest temperatures."]}, "run_times": {"this_property": ["r²SCAN+rVV10 single point with band energies, 5 runs (30 atoms, 64 k-points, spin-polarised): from 5.7 min (bands at 25 k-points) to 26 min (bands at 320 k-points) on 16 vCPUs (Intel Xeon), summing to 76 min.", "BoltzTraP2, band interpolation and Boltzmann transport (30 atoms, 20 bands, 430 irreducible k-points): 4 s on 4 vCPUs (AMD EPYC).", "Together these used 20 vCPU-hours."]}}